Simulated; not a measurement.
{"formula": "C13H14O2", "space_group": "P2_1", "property": "electric field gradients and quadrupole couplings", "method": {"name": "r²SCAN+rVV10", "program": "dft", "known_error": "In our tests on 74 crystals, 83 quadrupole couplings of various elements lay typically 10% from the measured ones, and within 25% four times in five, though small ones can be far off."}, "notes": ["The gradients are for atoms at rest. Vzz is the tensor's principal value of largest size. A coupling is the size of eQVzz/h, for the isotope's tabulated quadrupole moment Q (Stone, IAEA, INDC(NDS)-0833, 2021). A site's number counts its element's sites in the structure's order.", "Our tests had no ²H. Where water or a CH₃, NH₃ or NH₄ group turns, a measured coupling is an average, and can be far smaller.", "The remaining notes are on the crystal's structure and ground state.", "In a crystal of molecules, the gap in r²SCAN+rVV10 was typically 35 to 45% narrower than by G₀W₀ in our tests."], "caution": "Some of these results are doubtful; see the notes after them.", "values": {"sites": {"C1": {"Vzz_1e21_V_per_m2": 1.06, "asymmetry": 0.6}, "C2": {"Vzz_1e21_V_per_m2": -3.71, "asymmetry": 0.34}, "C3": {"Vzz_1e21_V_per_m2": 2.77, "asymmetry": 0.12}, "C4": {"Vzz_1e21_V_per_m2": 1.72, "asymmetry": 0.82}, "C5": {"Vzz_1e21_V_per_m2": 3.24, "asymmetry": 0.07}, "C6": {"Vzz_1e21_V_per_m2": 3.19, "asymmetry": 0.32}, "C7": {"Vzz_1e21_V_per_m2": 3.71, "asymmetry": 0.28}, "C8": {"Vzz_1e21_V_per_m2": 2.23, "asymmetry": 0.38}, "C9": {"Vzz_1e21_V_per_m2": 0.75, "asymmetry": 0.49}, "C10": {"Vzz_1e21_V_per_m2": -1.08, "asymmetry": 0.55}, "C11": {"Vzz_1e21_V_per_m2": 0.98, "asymmetry": 0.19}, "C12": {"Vzz_1e21_V_per_m2": 1.95, "asymmetry": 0.31}, "C13": {"Vzz_1e21_V_per_m2": -3.74, "asymmetry": 0.37}, "H1": {"Vzz_1e21_V_per_m2": 2.9, "asymmetry": 0.06, "isotope": "2H", "quadrupole_coupling_size_MHz": 0.201, "highest_NQR_line_MHz": 0.154}, "H2": {"Vzz_1e21_V_per_m2": 2.75, "asymmetry": 0.02, "isotope": "2H", "quadrupole_coupling_size_MHz": 0.19, "highest_NQR_line_MHz": 0.143}, "H3": {"Vzz_1e21_V_per_m2": 2.8, "asymmetry": 0.03, "isotope": "2H", "quadrupole_coupling_size_MHz": 0.193, "highest_NQR_line_MHz": 0.146}, "H4": {"Vzz_1e21_V_per_m2": 2.85, "asymmetry": 0.06, "isotope": "2H", "quadrupole_coupling_size_MHz": 0.197, "highest_NQR_line_MHz": 0.151}, "H5": {"Vzz_1e21_V_per_m2": 2.79, "asymmetry": 0.02, "isotope": "2H", "quadrupole_coupling_size_MHz": 0.192, "highest_NQR_line_MHz": 0.145}, "H6": {"Vzz_1e21_V_per_m2": 2.8, "asymmetry": 0.05, "isotope": "2H", "quadrupole_coupling_size_MHz": 0.194, "highest_NQR_line_MHz": 0.148}, "H7": {"Vzz_1e21_V_per_m2": 2.82, "asymmetry": 0.04, "isotope": "2H", "quadrupole_coupling_size_MHz": 0.195, "highest_NQR_line_MHz": 0.148}, "H8": {"Vzz_1e21_V_per_m2": 2.81, "asymmetry": 0.03, "isotope": "2H", "quadrupole_coupling_size_MHz": 0.194, "highest_NQR_line_MHz": 0.147}, "H9": {"Vzz_1e21_V_per_m2": 2.71, "asymmetry": 0.03, "isotope": "2H", "quadrupole_coupling_size_MHz": 0.187, "highest_NQR_line_MHz": 0.142}, "H10": {"Vzz_1e21_V_per_m2": 2.79, "asymmetry": 0.03, "isotope": "2H", "quadrupole_coupling_size_MHz": 0.193, "highest_NQR_line_MHz": 0.146}, "H11": {"Vzz_1e21_V_per_m2": 2.8, "asymmetry": 0.04, "isotope": "2H", "quadrupole_coupling_size_MHz": 0.193, "highest_NQR_line_MHz": 0.147}, "H12": {"Vzz_1e21_V_per_m2": 2.91, "asymmetry": 0.07, "isotope": "2H", "quadrupole_coupling_size_MHz": 0.201, "highest_NQR_line_MHz": 0.154}, "H13": {"Vzz_1e21_V_per_m2": 2.8, "asymmetry": 0.04, "isotope": "2H", "quadrupole_coupling_size_MHz": 0.194, "highest_NQR_line_MHz": 0.147}, "H14": {"Vzz_1e21_V_per_m2": 2.84, "asymmetry": 0.05, "isotope": "2H", "quadrupole_coupling_size_MHz": 0.196, "highest_NQR_line_MHz": 0.149}, "O1": {"Vzz_1e21_V_per_m2": -14.3, "asymmetry": 0.15, "Vzz_axis": "at 90° to its shortest bond (to C)", "isotope": "17O", "quadrupole_coupling_size_MHz": 8.87, "highest_NQR_line_MHz": 2.65}, "O2": {"Vzz_1e21_V_per_m2": 14.9, "asymmetry": 0.11, "Vzz_axis": "at 27° to its shortest bond (to C)", "isotope": "17O", "quadrupole_coupling_size_MHz": 9.22, "highest_NQR_line_MHz": 2.76}}}, "structure": {"cell": {"a": 6.063, "b": 11.399, "c": 7.555, "beta": 106.97}, "sites": [["C", "2a", 0.035, 0, 0.3541], ["C", "2a", 0.1105, 0.3487, 0.4687], ["C", "2a", 0.1231, 0.7049, 0.1341], ["C", "2a", 0.1529, 0.4159, 0.6387], ["C", "2a", 0.1685, 0.6489, 0.3053], ["C", "2a", 0.2758, 0.7862, 0.1016], ["C", "2a", 0.3512, 0.4002, 0.7811], ["C", "2a", 0.3708, 0.6732, 0.4426], ["C", "2a", 0.3905, 0.0477, 0.0007], ["C", "2a", 0.391, 0.4721, 0.9559], ["C", "2a", 0.3781, 0.3977, 0.1218], ["C", "2a", 0.4813, 0.8147, 0.2393], ["C", "2a", 0.4753, 0.2541, 0.5922], ["H", "2a", -0.0328, 0.685, 0.0249], ["H", "2a", 0.0245, 0.5911, 0.6609], ["H", "2a", 0.1001, 0.9804, 0.2369], ["H", "2a", 0.0476, 0.5852, 0.3294], ["H", "2a", 0.1783, 0.9929, 0.4803], ["H", "2a", 0.2349, 0.8261, 0.9664], ["H", "2a", 0.2317, -0.0031, 0.9564], ["H", "2a", 0.2061, 0.3606, 0.0982], ["H", "2a", 0.2487, 0.5343, 0.9307], ["H", "2a", 0.3916, 0.1079, 0.8884], ["H", "2a", 0.3866, 0.1008, 0.1203], ["H", "2a", 0.4134, 0.6304, 0.5764], ["H", "2a", 0.4125, 0.4538, 0.2441], ["H", "2a", 0.4965, 0.8267, 0.8461], ["O", "2a", 0.0603, 0.8553, 0.6643], ["O", "2a", 0.2771, 0.271, 0.4533]], "relaxed_in": "r²SCAN+rVV10", "starting_structure": "a measured one from the Crystallography Open Database"}, "ground_state": {"method": "r²SCAN+rVV10", "program": "dft", "energy_above_hull_meV_per_atom": 146, "magnetic_order": "none"}, "notes_on_the_results": {"notes": ["By Löwdin's projections, O1's p orbital along the axis of Vzz holds 1.81 electrons, and the two across it 1.48 each on average; O2's p orbital along the axis of Vzz holds 1.27 electrons, and the two across it 1.69 each on average. These counts move charge from anions to cations, so they compare only between sites with like neighbours, and to about 0.03 electron. In our tests such counts followed large changes of a gradient, but not always those of about 10%.", "Where the asymmetry is near 1, Vzz's sign and axis say little.", "The remaining notes are on the crystal's structure and ground state.", "Its volume ends 9% smaller and its cell's a ends 6% shorter than in the measured structure from which it began. The calculation leaves out thermal and zero-point expansion."]}, "run_times": {"this_property": ["r²SCAN+rVV10 single point with electric field gradients (58 atoms, 90 k-points): 24 s on 16 vCPUs (AMD EPYC).", "r²SCAN+rVV10 single point (58 atoms, 90 k-points): 38 s on 16 vCPUs (AMD EPYC).", "Together these used 17 vCPU-minutes."]}}